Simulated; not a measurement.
{"formula": "Ba2HfO4", "space_group": "I4/mmm", "property": "point defect", "of": {"defect": "interstitial H"}, "method": {"name": "r²SCAN supercell at one k-point, searched from several starting structures in PBEsol, relaxed in VASP, given its energies by single points in our DFT code, corrected for its size, and set against HSE06's band edges", "program": "VASP 6.6.1 for the supercells' structures, with our DFT code for their energies, our DFT code for the band edges and the permittivity, and pydefect 0.10.1 for the correction", "known_error": "Hydrogen's levels were 0.07 eV from measured ones on average in eight semiconductors, though in wide gaps it came out deep where a shallow state is also seen; formation energies were 0.5 eV off for Schottky and Frenkel pairs, nearly all in halides, and a like calculation of neutral oxygen vacancies was 0.8 eV off. All those tests but the oxygen vacancies' had VASP's energies for the supercells, and not our DFT code's. The cells weren't relaxed again in our DFT code, which would usually change the energies only slightly."}, "notes": ["Charges from +1 to −1 were calculated, in a supercell of 63 atoms whose images lie 11.1 Å apart. There, at one mean-value k-point, away from Γ, VASP relaxed twelve defect structures with PBEsol, and then, with r²SCAN, the best at each charge that the defect held. A relaxation stops, often at its first step in the second functional, once it is predicted to gain under 4 meV more in the first or 8 meV in the second, and that gain is counted. One that runs out of steps may have up to 50 meV left. The size correction (after Kumagai and Oba) uses a static permittivity of 19 to 34 by axis.", "Only its likeliest places were calculated, so a lower one may have been missed. Only the nearest neighbours are listed, so longer bonds may be left out. HSE06 often makes so wide a gap too narrow, by a few tenths of an eV or, in the widest, by over 2 eV, so levels may lie further from one edge or both than is given, and one just inside the true gap may be missed. The edges' error also passes into the formation energies of charged states, and of those with a shallow or localised carrier.", "The remaining notes are on the crystal's structure and ground state.", "The gap in r²SCAN is typically 20 to 30% too narrow, by our tests."], "caution": "Some of these results are doubtful; see the notes after them.", "values": {"host_band_gap_eV": 4.85, "stable_charges": [1, -1], "transition_levels": [{"charges": "+1/-1", "above_valence_band_eV": 3.21, "below_conduction_band_eV": 1.64}], "formation_energy_with_fermi_level_at_valence_band_top_eV": {"+1": -1.65, "-1": 4.78}, "formation_energy_with_fermi_level_in_mid_gap_eV": 0.77, "growth_for_these_energies": {"favours_the_defect": "most", "chemical_potentials_from_elements_at_0_K_eV": {"H": -0.71}, "in_equilibrium_with": ["H₂ gas at 1000 K and 1 bar"]}}, "structure": {"cell": {"a": 4.166, "c": 13.482}, "sites": [["Ba", "4e", 0, 0, 0.3524], ["Hf", "2a", 0, 0, 0], ["O", "4c", 0, 0.5, 0], ["O", "4e", 0, 0, 0.1561]], "relaxed_in": "r²SCAN", "starting_structure": "a calculated one from the Materials Project"}, "ground_state": {"method": "r²SCAN", "program": "our DFT code", "energy_above_hull_meV_per_atom": 0, "magnetic_order": "none"}, "notes_on_the_results": {"notes": ["Aligned by the mean electrostatic potential, HSE06's valence-band top lies 0.73 eV below r²SCAN's, and its conduction-band bottom 0.28 eV above r²SCAN's, whose gap is 3.84 eV with the supercell's settings. These values leave out spin–orbit coupling, which hardly changes the ground state's gap. Unless it is said below, a deep level stays put while those edges move, so its depth changes by that edge's shift.", "The formation energies and levels are from single points in our DFT code with r²SCAN, at the same k-point, on the structures that VASP relaxed: the perfect cell's and the defect's at charges of +1, 0 and −1, and also as the trapped electron distorts it. The elements' energies are our DFT code's too, as the chemical potentials are. The structures, the spins and the orbitals that decide which states count are VASP's. So are r²SCAN's own gap and band edges above.", "The level (+1/−1) takes more than one electron at once (negative U), and there the charge 0 lies 0.80 eV higher with its electron self-trapped (and its self-interaction taken out).", "At a charge of +1, it has 1 O at 0.96 Å. At a charge of −1, it has 4 Ba at 2.46 Å and 4 O at 2.71 Å.", "These further numbers aren't settled. The distortion that traps the electron costs 2.27 eV, so that its light would peak at 1.75 eV.", "With the Fermi level at the valence-band top, the formation energy is 2.36 eV at a charge of 0. By these runs that charge is never stable.", "H₂ is taken as no richer than at 1000 K and 1 bar, and all else is at 0 K. Steam and hydrogen's other gaseous compounds are counted only as solids at 0 K, so in a crystal that hydrogen reduces easily the true formation energy is higher. With the Fermi level less than 1.65 eV above the valence-band top, or less than 0.08 eV below the conduction-band bottom, its energy is below zero, so it would form until it had pushed the Fermi level back."]}, "run_times": {"this_property": ["Our DFT code, r²SCAN single point, 6 runs: from 5 s (7 atoms, 72 k-points) to 1.8 min (64 atoms, 1 k-point, spin-polarised) on 4 vCPUs, summing to 4.5 min.", "Our DFT code, HSE06 single point with band energies (7 atoms, 75 k-points, bands at 6 k-points): 46 s on 16 vCPUs (AMD EPYC).", "Our DFT code, r²SCAN single point with band energies, 2 runs (7 atoms, 147 k-points): 6 s (bands at 4 k-points) and 18 s (bands at 19 k-points) on 4 vCPUs.", "Our DFT code, r²SCAN DFPT Γ-point phonons, permittivity and Born charges with their ground state (7 atoms, 72 k-points, further k-points of its own for the field's response): 35 s on 4 vCPUs (AMD EPYC).", "pydefect, finite-size charge corrections, 19 runs: 2 to 3 s each on 4 vCPUs, summing to 45 s.", "Its runs, timed or not, include those on the perfect crystal, and any on an element, but not those behind its hull of competing phases."]}}